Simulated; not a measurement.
{"formula": "CrRh5Ir2", "space_group": "I4/mmm", "property": "plasma frequency and Fermi velocity", "method": {"name": "r²SCAN", "program": "The DFT code and BoltzTraP2 26.3.1", "known_error": "In our tests on 28 metals, its plasma frequencies missed the measured ones by 13% in the median and were mostly too high, most of all in the magnets Fe and FeSn, at 1.7 and 2.6 times the measured."}, "notes": ["BoltzTraP2 interpolated the bands from 9198 irreducible k-points. The sums over the Fermi surface are at 300 K, without spin–orbit coupling. The plasma frequency is Drude's, unscreened. All electrons are taken to have one mean free path λ, which isn't calculated. Correlations that make electrons heavier are left out.", "These are the figures of the magnetic order that is given, and can change much with that order.", "The remaining notes are on the crystal's structure and ground state.", "r²SCAN puts the magnetic metals Cr, Fe and Co too low in energy beside many of their compounds, so one that has been made can seem unstable, most of all where that element is among its competing phases.", "r²SCAN can give a metal moments that are too large, or that the real one lacks, and can choose the wrong order."], "caution": "The crystal's structure or ground state is in some doubt; see the notes after the results.", "structure": {"cell": {"a": 3.797, "c": 15.289}, "sites": [["Cr", "2a", 0, 0, 0], ["Rh", "2b", 0, 0, 0.5], ["Rh", "8g", 0, 0.5, 0.1247], ["Ir", "4e", 0, 0, 0.2519]], "relaxed_in": "r²SCAN", "starting_structure": "a calculated one from the Alexandria database"}, "values": {"plasma_frequency_eV": 7.11, "rms_fermi_velocity_1e5_m_per_s": 5.25, "resistivity_times_mean_free_path_1e-16_ohm_m2": 5.56, "lowest_plasma_frequency_eV": 6.57, "highest_plasma_frequency_eV": 7.36, "resistivity_times_mean_free_path_along_best_axis_1e-16_ohm_m2": 5.25, "resistivity_times_mean_free_path_along_worst_axis_1e-16_ohm_m2": 6.31, "spin_polarisation_of_current_percent": 44}, "ground_state": {"method": "r²SCAN", "program": "dft", "energy_above_hull_meV_per_atom": 33, "magnetic_order": "ferromagnetic", "kind_of_order_is_decided_in_this_method": false}, "notes_on_the_results": {"notes": ["The plasma frequency is 7.36 eV in the ab plane and 6.57 along c, with a root mean square of 7.11.", "The resistivity times λ is 5.25 × 10⁻¹⁶ Ω m² in the ab plane and 6.31 along c, with a harmonic mean of 5.56.", "The mean plasma frequency is 6.03 eV for the majority spin and 3.76 eV for the minority spin, which add in squares. In these sums the two spins have 0.56 and 0.40 states per eV and atom, with root-mean-square velocities of 5.85 and 4.29 × 10⁵ m/s. With one relaxation time, the current's spin polarisation is 44%, in favour of the majority spin.", "The remaining notes are on the crystal's structure and ground state.", "The magnetic order is undecided, since the lowest states are too close to rank with confidence."]}, "run_times": {"this_property": ["r²SCAN single point with band energies, 35 runs (8 atoms, 784 k-points, spin-polarised): from 12 s (bands at 72 k-points) to 28 s (bands at 320 k-points) on 16 vCPUs (AMD EPYC), summing to 12 min.", "BoltzTraP2, band interpolation and Boltzmann transport, 5 runs (8 atoms, 24 bands): from 7 s (72 irreducible k-points) to 83 s (3,159 irreducible k-points) on 4 vCPUs (AMD EPYC), summing to 2.1 min.", "BoltzTraP2, band interpolation and Boltzmann transport (8 atoms, 25 bands, 9,198 irreducible k-points): 7.6 min on 32 vCPUs (AMD EPYC).", "Together these used 7.5 vCPU-hours."]}}